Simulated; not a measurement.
{"formula": "Tl2BaThSe4", "space_group": "P2/m", "property": "spin–orbit splittings at the band edges", "method": {"name": "r²SCAN with spin–orbit coupling", "program": "dft", "known_error": "In our tests on 11 semiconductors with no atom heavier than tellurium, r²SCAN's split-off energies were typically 5% under the measured ones (in Carrier and Wei, arXiv:cond-mat/0403409), while its gaps are usually too narrow, and its spin splittings have had only one test against measurement (Sakano et al., arXiv:1205.3005)."}, "notes": ["The bands, and so the gap, were made self-consistent with spin–orbit coupling, with no atom moved.", "The crystal has an inversion, which with time reversal keeps every level twofold, so no band's spins are split.", "Coordinates of k are in the reciprocal axes of the conventional cell.", "The remaining notes are on the crystal's structure and ground state.", "The gap in r²SCAN+rVV10 is typically 20 to 30% too narrow, by our tests.", "With spin–orbit coupling a gap in r²SCAN+rVV10 is usually too narrow, so it needn't be nearer the real one than the gap without."], "values": {"r²SCAN_gap_without_the_coupling_eV": 1.62, "r²SCAN_gap_with_the_coupling_eV": 1.39, "valence_top_at": "zone-boundary point k = (0, 0, 0.5)", "conduction_bottom_at": "near k = (0.31, 0.33, −0.31)", "valence_spin_splitting_meV": 0, "valence_spin_splitting_coefficient_α_eV_Å": 0, "conduction_spin_splitting_meV": 0, "conduction_spin_splitting_coefficient_α_eV_Å": 0}, "structure": {"cell": {"a": 7.858, "b": 4.441, "c": 7.979, "beta": 108.6}, "sites": [["Tl", "1a", 0, 0, 0], ["Tl", "1e", 0.5, 0.5, 0], ["Ba", "1f", 0, 0.5, 0.5], ["Th", "1g", 0.5, 0, 0.5], ["Se", "2m", 0.2731, 0, 0.7202], ["Se", "2n", 0.2857, 0.5, 0.2853]], "relaxed_in": "r²SCAN+rVV10", "starting_structure": "a calculated one from the Alexandria database"}, "ground_state": {"method": "r²SCAN+rVV10", "program": "dft", "energy_above_hull_meV_per_atom": 53, "magnetic_order": "none"}, "notes_on_the_results": {"notes": ["Without the coupling, neither edge is a threefold level that lies clear of the other bands, so no split-off energy is given."]}, "run_times": {"this_property": ["r²SCAN single point, 2 runs (8 atoms): 13 s (36 k-points) and 27 s (144 k-points) on 4 vCPUs (Intel Xeon).", "r²SCAN single point with band energies, 3 runs (8 atoms, 36 k-points): from 11 s (bands at 15 k-points) to 20 s (bands at 27 k-points) on 4 vCPUs (Intel Xeon), summing to 50 s.", "r²SCAN+SOC single point with band energies (8 atoms, 36 k-points, with a search for the band edges over many further k-points): 13 s on 16 vCPUs (Intel Xeon).", "Together these used 9.5 vCPU-minutes."]}}